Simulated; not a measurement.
{"formula": "Li3Ta7O19", "space_group": "P6_3/m", "property": "phonon spectrum", "method": {"name": "harmonic phonons by finite displacements in r²SCAN", "program": "Our DFT code for the forces and phonopy 4.13 for the interpolation, with our own scripts for the force constants and sums", "known_error": "In our tests of r²SCAN, 11 of 136 crystals with a measured structure had an imaginary mode, and in 7 crystals whose lowest mode was at 20i to 73i cm⁻¹, VASP's lay within 9 cm⁻¹ of it."}, "notes": ["The force constants are from frozen waves at 4 distinct wavevectors, on a superlattice that is at least 12 Å across.", "The LO–TO splitting is from Born charges and ε∞ found by perturbation theory in our DFT code with r²SCAN.", "The zone's boundary is listed only where a wave doubles the cell.", "The dispersion's lines are in the reciprocal axes of the conventional cell, and run from Γ up to the wave that doubles the primitive cell. A point with * is interpolated, which is least sure for the lowest branches, and can make a real mode imaginary. At ζ = 0 the longitudinal modes have their shift for that direction. Only the lowest and the highest modes are listed, and … stands for the rest.", "A negative frequency is an imaginary one.", "The values leave out spin–orbit coupling.", "The remaining notes are on the crystal's structure and ground state.", "In a wide-gap oxide of Ti, V, Nb, Ta, Mo or W, the gap in r²SCAN is typically 0 to 15% below the measured edge of absorption, by our tests."], "caution": "Some of these results are doubtful; see the notes after them.", "structure": {"cell": {"a": 6.243, "c": 19.921}, "sites": [["Li", "6g", 0.5, 0, 0], ["Ta", "2b", 0, 0, 0], ["Ta", "12i", 0.0289, 0.3341, 0.155], ["O", "4e", 0, 0, 0.1639], ["O", "4f", "1/3", "2/3", 0.1407], ["O", "6h", 0.0708, 0.3627, 0.25], ["O", "12i", 0.0558, 0.2903, 0.0547], ["O", "12i", 0.088, 0.4217, 0.6496]], "relaxed_in": "r²SCAN", "starting_structure": "a calculated one from the Materials Project"}, "values": {"has_imaginary_modes": true, "most_imaginary_frequency_cm-1": -209, "most_imaginary_at": "Γ", "highest_frequency_cm-1": 999, "optical_frequencies_at_gamma_cm-1": [-209, -209, -209, -209, -174, -155, 42, 42, 46, 46, 58, 58, 67, 67, 86, 99, 99, 114, 114, 116, 120, 120, 123, 123, 127, 128, 132, 137, 137, 150, 155, 155, 156, 156, 157, 163, 164, 166, 166, 169, 169, 173, 173, 174, 174, 178, 184, 188, 188, 194, 198, 204, 205, 205, 213, 225, 229, 229, 230, 230, 238, 244, 244, 249, 250, 253, 253, 263, 273, 275, 275, 275, 275, 284, 284, 289, 289, 299, 303, 307, 308, 308, 318, 318, 325, 325, 325, 327, 327, 328, 328, 336, 336, 340, 351, 351, 354, 363, 398, 403, 403, 404, 407, 413, 413, 425, 427, 430, 461, 461, 464, 467, 467, 474, 474, 474, 474, 475, 478, 479, 482, 484, 484, 486, 486, 525, 538, 538, 545, 548, 549, 549, 574, 574, 589, 589, 606, 607, 610, 612, 613, 636, 636, 637, 639, 639, 658, 658, 658, 658, 685, 685, 686, 686, 705, 705, 706, 706, 806, 834, 834, 875, 875, 876, 876, 919, 919, 920, 920, 952, 999], "frequencies_at_zone_boundary_cm-1": {"A": [-209, -209, -209, -209, -155, -155, 25, 25, 25, 25, 55, 55, 55, 55, 56, 56, 84, 84, 84, 84, 114, 114, 114, 114, 128, 128, 132, 132, 132, 132, 139, 139, 156, 156, 156, 156, 161, 161, 167, 167, 167, 167, 167, 167, 174, 174, 174, 174, 188, 188, 192, 192, 197, 197, 197, 197, 214, 214, 229, 229, 229, 229, 233, 233, 249, 249, 249, 249, 251, 251, 275, 275, 275, 275, 282, 282, 284, 284, 299, 299, 299, 299, 312, 312, 319, 319, 319, 319, 327, 327, 328, 328, 328, 328, 344, 344, 344, 344, 362, 362, 399, 399, 404, 404, 408, 408, 408, 408, 426, 426, 458, 458, 464, 464, 464, 464, 475, 475, 475, 475, 476, 476, 482, 482, 485, 485, 485, 485, 543, 543, 543, 543, 547, 547, 582, 582, 582, 582, 606, 606, 611, 611, 613, 613, 637, 637, 637, 637, 658, 658, 658, 658, 686, 686, 686, 686, 706, 706, 706, 706, 806, 806, 834, 834, 876, 876, 876, 876, 919, 919, 919, 919, 999, 999], "M": [-194, -194, -192, -189, -185, -182, 28, 35, 37, 43, 54, 58, 73, 84, 86, 86, 87, 101, 102, 105, 105, 113, 113, 117, 119, 120, 123, 126, 129, 136, 138, 143, 147, 148, 153, 159, 159, 162, 163, 170, 173, 179, 180, 184, 186, 187, 192, 192, 193, 199, 201, 201, 204, 213, 215, 220, 220, 224, 227, 228, 234, 240, 240, 244, 246, 246, 249, 253, 253, 254, 255, 262, 263, 267, 277, 279, 281, 281, 287, 288, 289, 290, 290, 303, 303, 305, 306, 308, 312, 315, 316, 317, 327, 332, 338, 342, 346, 348, 349, 353, 369, 372, 381, 396, 400, 400, 401, 407, 418, 427, 444, 448, 451, 455, 456, 461, 467, 470, 472, 495, 499, 507, 510, 510, 515, 516, 518, 526, 540, 551, 552, 570, 577, 581, 588, 593, 597, 598, 605, 606, 632, 632, 635, 636, 636, 637, 648, 650, 655, 656, 672, 672, 680, 683, 702, 702, 714, 714, 725, 726, 782, 783, 830, 830, 843, 846, 874, 876, 885, 887, 909, 909, 935, 937], "L": [-193, -193, -192, -192, -184, -184, 32, 32, 40, 40, 72, 72, 79, 79, 84, 84, 88, 88, 89, 89, 111, 111, 120, 120, 121, 121, 126, 126, 133, 133, 144, 144, 149, 149, 152, 152, 158, 158, 170, 170, 174, 174, 184, 184, 188, 188, 193, 193, 196, 196, 201, 201, 213, 213, 215, 215, 219, 219, 224, 224, 238, 238, 243, 243, 246, 246, 249, 249, 256, 256, 260, 260, 266, 266, 279, 279, 280, 280, 285, 285, 293, 293, 297, 297, 303, 303, 310, 310, 313, 313, 314, 314, 324, 324, 342, 342, 346, 346, 351, 351, 370, 370, 392, 392, 400, 400, 403, 403, 422, 422, 446, 446, 454, 454, 459, 459, 466, 466, 484, 484, 503, 503, 511, 511, 514, 514, 522, 522, 545, 545, 558, 558, 584, 584, 588, 588, 597, 597, 606, 606, 632, 632, 633, 633, 638, 638, 649, 649, 656, 656, 672, 672, 681, 681, 702, 702, 714, 714, 725, 725, 782, 782, 830, 830, 845, 845, 875, 875, 886, 886, 909, 909, 936, 936]}, "dispersion_cm-1": {"(ζ, 0, 0)": {"ζ = 0": [-209, -209, -209, -196, -174, -155, 0, 0, 0, 42, 42, 46, 46, 58, 58, 67, 67, 86, 99, 100, 114, 114, 116, "…", 896, 919, 919, 920, 920, 952, 999], "ζ = 1/4*": [-204, -203, -199, -190, -179, -172, 42, 46, 50, 53, 58, 64, 65, 72, 72, "…", 904, 915, 917, 941, 958], "ζ = 1/2": [-194, -194, -192, -189, -185, -182, 28, 35, 37, 43, 54, 58, 73, 84, 86, "…", 887, 909, 909, 935, 937]}, "(ζ, ζ, 0)": {"ζ = 0": [-209, -209, -209, -196, -174, -155, 0, 0, 0, 42, 42, 46, 46, 58, 58, 67, 67, 86, 99, 100, 114, 114, 116, "…", 896, 919, 919, 920, 920, 952, 999], "ζ = 1/3*": [-191, -190, -190, -188, -188, -185, -12, -12, 23, 23, 24, 26, 33, 38, 59, 64, 64, 99, 99, 100, 100, 105, "…", 858, 881, 881, 918, 922, 922, 922], "ζ = 1/2": [-194, -194, -192, -189, -185, -182, 28, 35, 37, 43, 54, 58, 73, 84, 86, "…", 887, 909, 909, 935, 937]}, "(0, 0, ζ)": {"ζ = 0": [-209, -209, -209, -209, -155, -155, 0, 0, 0, 42, 42, 46, 46, 58, 58, 67, 67, 86, 99, 99, 114, 114, 120, 120, 123, 123, 127, "…", 875, 875, 876, 876, 919, 919, 920, 920, 999, 999], "ζ = 1/4*": [-209, -209, -209, -209, -155, -155, 13, 13, 29, 36, 36, 51, 51, 57, 57, 72, 72, 77, 95, 95, 114, 114, 116, 116, 127, 127, "…", 876, 876, 876, 876, 919, 919, 920, 920, 999, 999], "ζ = 1/2": [-209, -209, -209, -209, -155, -155, 25, 25, 25, 25, 55, 55, 55, 55, 56, 56, 84, 84, 84, 84, 114, 114, 114, 114, 128, 128, 132, 132, 132, 132, 139, 139, 156, 156, 156, 156, 161, 161, 167, 167, 167, 167, 167, 167, 174, 174, 174, 174, "…", 806, 806, 834, 834, 876, 876, 876, 876, 919, 919, 919, 919, 999, 999]}}, "density_of_states": {"bin_width_cm-1": 50, "percent_of_modes": [2, 5, 9, 9, 10, 9, 8, 4, 4, 6, 5, 4, 5, 5, 3, 1, 1, 3, 2, 0], "percent_imaginary": 3.5}, "mean_frequency_cm-1": null, "zero_point_energy_meV_per_atom": null, "vibrational_entropy_J_per_K_mol_atoms": null, "isochoric_heat_capacity_J_per_K_mol_atoms": null}, "ground_state": {"method": "r²SCAN", "program": "our DFT code", "energy_above_hull_meV_per_atom": 66, "magnetic_order": "none"}, "notes_on_the_results": {"notes": ["There are imaginary modes at 4 of the 4 wavevectors that were calculated. The lowest calculated mode is 209i cm⁻¹ at Γ. It has 89% of its kinetic energy on Li. Li moves furthest. So the crystal would distort at 0 K, unless zero-point motion prevents it. Heat can make such a structure stable, which harmonic phonons can't show.", "The optical frequencies at Γ are without the shift of the longitudinal modes, which takes none above the highest.", "The sums over the modes don't count as values, since they need every mode to be real. With every imaginary mode, which is 3.5% of all, taken as a real one of the same size, the sums over the zone give a mean frequency of 377 cm⁻¹, a zero-point energy of 70.1 meV per atom, and at 298 K an entropy of 19.7 and a heat capacity of 18.6 J/(K·mol of atoms). The lowest gap in the spectrum runs from 746 to 777 cm⁻¹."]}, "run_times": {"this_property": ["Our DFT code, r²SCAN single point, 139 runs: from 21 s (58 atoms, 72 k-points) to 6.6 min (116 atoms, 36 k-points) on 16 vCPUs, summing to 4.4 h.", "Our DFT code, r²SCAN DFPT permittivity and Born charges with their ground state (58 atoms, 32 k-points, further k-points of its own for the field's response): 48 s on 16 vCPUs (AMD EPYC).", "phonopy, phonon spectrum and thermal properties from given force constants (58 atoms): 21 s on 4 vCPUs (AMD EPYC).", "phonopy, phonon density of states from given force constants (58 atoms): 8 s on 4 vCPUs (AMD EPYC).", "phonopy, phonon dispersion from given force constants (58 atoms): 3 s on 4 vCPUs (AMD EPYC).", "Together these used 71 vCPU-hours."]}}